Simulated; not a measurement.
{"formula": "C30H12F6N2O2S4", "space_group": "P-1", "property": "band gap", "method": {"name": "HSE06, without phonons or spin–orbit coupling, but for the values that name the coupling", "program": "dft", "known_error": ""}, "notes": ["HSE06's band edges were sought on its k-mesh, at points where the ground state's bands lie at or near their edges, and where its own levels pointed to a narrower gap. So a place that symmetry doesn't fix is usually taken from those bands, and is only rough.", "Coordinates of k are in the reciprocal axes of the conventional cell."], "values": {"band_gap_eV": 1.74, "gap_type": "indirect", "valence_top_at": "near k = (−0.24, 0.13, 0.01)", "conduction_bottom_at": "zone-boundary point k = (0.5, 0.5, 0)", "least_direct_gap_eV": 1.8, "least_direct_gap_at": "zone-boundary point k = (0.5, 0, 0.5)", "band_gap_with_spin_orbit_eV": 1.74}, "structure": {"cell": {"a": 6.393, "b": 7.623, "c": 14.298, "alpha": 77.82, "beta": 81.25, "gamma": 65.77}, "sites": [["C", "2i", 0.0354, 0.1422, 0.2348], ["C", "2i", 0.0423, 0.2917, 0.54], ["C", "2i", 0.0415, 0.3228, 0.191], ["C", "2i", 0.0901, 0.5711, 0.8873], ["C", "2i", 0.0946, 0.9329, 0.8006], ["C", "2i", 0.1308, 0.589, 0.5302], ["C", "2i", 0.1675, 0.3949, 0.5647], ["C", "2i", 0.1812, 0.4044, 0.2237], ["C", "2i", 0.2183, 0.829, 0.8806], ["C", "2i", 0.2168, 0.648, 0.9236], ["C", "2i", 0.2654, 0.6548, 0.5712], ["C", "2i", 0.3333, 0.6152, 0.2266], ["C", "2i", 0.3439, 0.9172, 0.9234], ["C", "2i", 0.4047, 0.51, 0.6377], ["C", "2i", 0.4396, 0.4796, 0.3036], ["H", "2i", 0.0895, 0.4295, 0.9196], ["H", "2i", 0.0996, 0.072, 0.7663], ["H", "2i", 0.13, 0.0601, 0.2974], ["H", "2i", 0.2537, 0.8038, 0.5558], ["H", "2i", 0.3107, 0.5688, 0.9864], ["H", "2i", 0.3612, 0.7483, 0.1993], ["O", "2i", 0.0752, 0.1213, 0.5742], ["N", "2i", 0.1909, 0.5732, 0.1833], ["S", "2i", 0.3557, 0.2864, 0.3192], ["S", "2i", 0.3703, 0.2928, 0.6473], ["F", "2i", 0.2046, 0.0398, 0.983], ["F", "2i", 0.4383, 0.0222, 0.8558], ["F", "2i", 0.4841, 0.2188, 0.025]], "relaxed_in": "r²SCAN+rVV10", "starting_structure": "a measured one from the Crystallography Open Database"}, "ground_state": {"method": "r²SCAN+rVV10", "program": "dft", "energy_above_hull_meV_per_atom": 289, "band_gap_eV": 1.22, "magnetic_order": "none"}, "notes_on_the_results": {"notes": ["Spin–orbit coupling doesn't change the gap in r²SCAN on this structure, and so is taken not to change HSE06's."]}, "run_times": {"this_property": ["HSE06 single point with band energies (56 atoms, 18 k-points, bands at 10 k-points): 53 s on 32 vCPUs (Intel Xeon).", "r²SCAN single point, 2 runs (56 atoms): 9 s (18 k-points) and 13 s (72 k-points) on 16 vCPUs (AMD EPYC).", "r²SCAN single point with band energies, 2 runs (56 atoms, 18 k-points): 15 s (bands at 80 k-points) and 51 s (bands at 89 k-points) on 16 vCPUs.", "r²SCAN+SOC single point with band energies (56 atoms, 18 k-points, with a search for the band edges over many further k-points): 44 s on 16 vCPUs (AMD EPYC).", "Together these used 63 vCPU-minutes.", "Of these, the runs added for a study of the band edges with spin–orbit coupling (methods run: r²SCAN, r²SCAN+SOC) used 35 vCPU-minutes.", "A calculation may also rest on runs that weren't added for it."]}}